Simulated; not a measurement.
{"formula": "Ac5Mo2O12", "space_group": "C2/m", "property": "magnetic ground state among collinear orders", "method": {"name": "r²SCAN+U (U = 2.7 eV on Mo)", "program": "dft", "known_error": "On oxides and halides with a U in our tests, it told rightly whether a magnet has a net moment or is an antiferromagnet in 158 of 184, missed measured ordered moments by 0.3 μB on average, and gave an order to 10 of 11 that really have none."}, "notes": ["The moments are spins alone, and a site's is that within a sphere whose radius is about 0.4 of its atom's shortest bond. That holds only a third to three quarters of a 4d or 5d ion's spin.", "The values with spin–orbit coupling rest on a further run, with no atom moved and the spins started along c. All the others leave it out."], "caution": "Some of these results are doubtful; see the notes after them.", "values": {"magnetic_order": "antiferromagnetic", "kind_of_order_is_decided_in_this_method": false, "net_moment_μB_per_formula_unit": 0.0, "site_moments_μB": {"Mo": [0.86, -0.86]}, "with_spin_orbit": {"sizes_of_spin_moments_μB": {"Mo": 0.86}}, "without_it_on_the_same_k_points": {"sizes_of_spin_moments_μB": {"Mo": 0.86}}, "list_of_orders": [{"order": "the ground state's order (spins opposed in none of the Mo–Mo pairs at 3.06 Å, none at 3.28 Å, all at 6.62 Å and all at 8.02 Å)", "energy_meV_per_magnetic_atom": 0.0}, {"order": "parallel spins", "energy_meV_per_magnetic_atom": 0}, {"order": "spins opposed in none of the Mo–Mo pairs at 3.06 Å, none at 3.28 Å, all at 6.62 Å and none at 8.02 Å", "energy_meV_per_magnetic_atom": 0.0}, {"order": "spins opposed in none of the Mo–Mo pairs at 3.06 Å, none at 3.28 Å, none at 6.62 Å and all at 8.02 Å", "energy_meV_per_magnetic_atom": 0.2}, {"order": "spins opposed in all of the Mo–Mo pairs at 3.06 Å, none at 3.28 Å, half at 6.62 Å and all at 8.02 Å", "energy_meV_per_magnetic_atom": 26}]}, "structure": {"cell": {"a": 13.236, "b": 6.347, "c": 8.02, "beta": 107.08}, "sites": [["Ac", "2a", 0, 0, 0], ["Ac", "4i", 0.3065, 0, 0.6651], ["Ac", "4i", 0.3114, 0, 0.1431], ["Mo", "4h", 0, 0.2414, 0.5], ["O", "4i", 0.0011, 0, 0.6647], ["O", "4i", 0.4979, 0, 0.6652], ["O", "8j", 0.1555, 0.2485, 0.0808], ["O", "8j", 0.1537, 0.2653, 0.5753]], "relaxed_in": "r²SCAN+U (U = 2.7 eV on Mo)", "starting_structure": "a calculated one from the Alexandria database"}, "ground_state": {"method": "r²SCAN+U", "program": "dft", "energy_above_hull_meV_per_atom": 7}, "notes_on_the_results": {"notes": ["A second start reached a lower form with another magnetic state, so the kind of order isn't decided.", "By their coarse meshes of k-points, the list's energies can be several meV off.", "Started from a learned potential's guess instead, DFT relaxes the crystal into another form, with space group C2/c and 16.94 Å³ per atom, which is 7 meV per atom lower, and which the energy above the hull doesn't count. That form is ferrimagnetic, with moments of up to 1.08 μB within atomic spheres.", "The magnetic order is undecided, since the lowest states are too close to rank with confidence. One of them has a net moment of 3.0 μB per formula unit, and the values are for another. Spins are parallel out to 6.35 Å, and opposed in all of the Mo–Mo pairs at 6.62 Å and in all at 7.34 Å.", "This is the lowest state found from 13 collinear starts. The list's distances and energies, per Mo, are from rougher runs with fewer k-points, on the structure relaxed from parallel spins. With the full k-points, and relaxed only where that promised a gain, this state lies 0.3 meV per Mo below parallel spins. Relaxing this order promised next to no gain, so its structure is the one to which the parallel start relaxed. The list leaves out further states, from +22 up.", "The electrons with a U may settle in several states, and this is the lowest that a search found in this cell.", "A U works against bonds between atoms of Mo or W, and favours moments in their place. In our tests the U stretched the Mo–Mo pairs of four halides 0.6 to 0.7 Å beyond their measured lengths, which r²SCAN alone missed by 0.2 to 0.3. It stretched two other crystals' by 0.2, and left several as they were. In this crystal, atoms of Mo or W have moments, and their polyhedra share edges or faces. Not all such neighbours really bond. But if these do, their moments, their couplings and the gap may be false, and a form with shorter bonds may be more stable. An oxide may also seem much more stable than it is: of 36 with such moments, the U lowered the energy above the hull in 28, and by over 100 meV per atom in 11.", "The crystal comes out as a metal with its U, which suits insulators: a U favours moments, and an order of charges or orbitals that would open a gap can be missed."]}}